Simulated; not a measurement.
{"formula": "SrSnOTe", "space_group": "Pnma", "property": "lattice thermal conductivity", "of": {"temperature_K": 600}, "method": {"name": "the phonons' Boltzmann equation with three-phonon, four-phonon and isotope scattering, and wave-like tunnelling between branches, on forces from r²SCAN+rVV10", "program": "The DFT code, phono3py 4.13 and FourPhonon 1.3, with our own scripts for the force constants", "known_error": "In our test of r²SCAN near 300 K on 7 crystals with such strongly damped phonons, it was typically a factor of 1.4 from the measured value, and mostly too low."}, "notes": ["The crystal is taken as perfectly ordered, and any mixing of its elements on one kind of site, as in a solid solution, would usually lower the conductivity, and greatly if their masses differ widely.", "The conductivity is a mean over directions, for the perfect lattice as it is at 0 K, whether or not that survives to this temperature.", "The force constants were fitted to the forces in 86 randomly displaced supercells, with Born charges found by perturbation theory with r²SCAN.", "The strongest bonds set the cubic forces' share, which says little of a loosely held atom.", "The carriers' medians are weighted by the heat that each mode carries, and that of the free path needn't be the product of the other two. These medians follow whichever modes still carry the heat, so more scattering can raise them.", "Branches are counted from the lowest at each wavevector.", "The phonons' mesh has 455 wavevectors, and a listed mode's share of the heat is that of all its equivalent wavevectors together. The modes nearest Γ also stand for the longer waves that the mesh misses, so their shares, and those of the lowest frequencies, depend on the mesh. The four-phonon rates are sampled at random, so the lifetime and share of a mode that is scattered mostly that way can be far off.", "Tunnelling between branches is in the conductivity, and is left out of the shares of the heat and of the medians.", "Wavevectors q are in the reciprocal axes of the conventional cell.", "The values leave out spin–orbit coupling.", "The remaining notes are on the crystal's structure and ground state.", "The gap in r²SCAN+rVV10 is typically 20 to 30% too narrow, by our tests."], "caution": "Some of these results are doubtful; see the notes after them.", "values": {"conductivity_W_per_m_K": 0.69, "conductivity_by_axis_W_per_m_K": {"a": 0.52, "b": 0.9, "c": 0.63}, "isotopically_pure_conductivity_W_per_m_K": 0.69, "conductivity_in_100_nm_grains_W_per_m_K": 0.62, "conductivity_by_axis_within_one_100_nm_grain_W_per_m_K": {"a": 0.49, "b": 0.82, "c": 0.56}, "frequency_below_which_heat_is_carried_in_100_nm_grains_cm-1": {"50%": 34, "90%": 136}, "percent_of_heat_by_the_lowest_three_branches_in_100_nm_grains": 59, "lattice_thermal_diffusivity_mm2_per_s": 0.44, "isochoric_heat_capacity_MJ_per_m3_K": 1.57, "heat_carriers": {"median_free_path_nm": 6.1, "median_speed_km_per_s": 1.9, "median_lifetime_ps": 3.2, "percent_of_heat_capacity_that_carries_half_the_heat": 1.1}, "frequency_below_which_heat_is_carried_cm-1": {"50%": 30, "90%": 122}, "percent_of_heat_by_frequency_cm-1": {"0 to 50": 71, "50 to 100": 16, "100 to 150": 6, "150 to 200": 1, "200 to 250": 0, "250 to 300": 0, "300 to 350": 3, "over 350": 4}, "percent_of_heat_by_branch": {"1": 25, "2": 20, "3": 19, "4": 3, "5": 3, "6": 2, "7 to 48": 28}, "modes_that_carry_the_most_heat": [{"branch": 3, "at": "q = (0, 1/13, 0)", "equivalent_wavevectors": 2, "frequency_cm-1": 21, "speed_km_per_s": 3.5, "lifetime_ps": 18, "percent_of_heat": 3.7}, {"branch": 3, "at": "q = (0, 0, 1/5)", "equivalent_wavevectors": 2, "frequency_cm-1": 21, "speed_km_per_s": 3.4, "lifetime_ps": 15, "percent_of_heat": 2.9}, {"branch": 1, "at": "q = (0, 1/13, 1/5)", "equivalent_wavevectors": 4, "frequency_cm-1": 18, "speed_km_per_s": 2.0, "lifetime_ps": 20, "percent_of_heat": 2.4}, {"branch": 1, "at": "q = (0, 1/13, 0)", "equivalent_wavevectors": 2, "frequency_cm-1": 13, "speed_km_per_s": 2.2, "lifetime_ps": 26, "percent_of_heat": 2.2}, {"branch": 1, "at": "q = (0, 0, 1/5)", "equivalent_wavevectors": 2, "frequency_cm-1": 13, "speed_km_per_s": 2.1, "lifetime_ps": 29, "percent_of_heat": 2.1}, {"branch": 3, "at": "q = (1/7, 0, 1/5)", "equivalent_wavevectors": 4, "frequency_cm-1": 27, "speed_km_per_s": 3.0, "lifetime_ps": 8.2, "percent_of_heat": 2.0}, {"branch": 2, "at": "q = (0, 0, 1/5)", "equivalent_wavevectors": 2, "frequency_cm-1": 13, "speed_km_per_s": 2.2, "lifetime_ps": 24, "percent_of_heat": 2.0}, {"branch": 1, "at": "q = (1/7, 0, 0)", "equivalent_wavevectors": 2, "frequency_cm-1": 12, "speed_km_per_s": 2.2, "lifetime_ps": 26, "percent_of_heat": 1.9}], "heat_capacity_weighted_anharmonic_linewidth_percent_of_frequency": 6.7, "cubic_forces_at_classical_thermal_displacements_percent_of_harmonic": 29, "four_phonon_percent_of_heat_carrying_phonons_scattering": 21, "tunnelling_percent_of_conductivity": 28}, "structure": {"cell": {"a": 8.511, "b": 4.299, "c": 11.291}, "sites": [["Sr", "4c", 0.1631, 0.25, 0.0574], ["Sn", "4c", 0.0646, 0.25, 0.7301], ["O", "4c", 0.4727, 0.25, 0.6046], ["Te", "4c", 0.1603, 0.25, 0.3573]], "relaxed_in": "r²SCAN+rVV10", "starting_structure": "a calculated one from the Open Quantum Materials Database"}, "ground_state": {"method": "r²SCAN+rVV10", "program": "dft", "energy_above_hull_meV_per_atom": 57, "magnetic_order": "none"}, "notes_on_the_results": {"notes": ["The conductivity would be 42% higher without four-phonon scattering, and 1% lower in the relaxation-time approximation. The rise without four-phonon scattering is more than those collisions' share suggests, partly since it rests on modes with little other scattering, which are sampled coarsely.", "Our own correction for the longest sound waves, which phono3py's mesh samples poorly, gives 10% of the conductivity.", "The grains' walls are taken to scatter every phonon. The conductivity in grains includes 0.19 W/(m K) of tunnelling, which was calculated again with the walls' scattering added to the modes' widths. The values by axis within one grain include tunnelling.", "Tunnelling isn't calculated again for the mean values without four-phonon scattering and with one isotope of each element, but is held at 0.19 W/(m K).", "By the fitted force constants, the lowest optical mode at Γ is 38 cm⁻¹, moving the atoms mostly along a, with 69% of its kinetic energy on Te and 29% on Sn; and the lowest mode of the waves that double the cell, at q = (0, 1/2, 1/2), is 8 cm⁻¹, with 84% of its kinetic energy on Te and 10% on Sn. Under 40 cm⁻¹ the fit can be off by tens of cm⁻¹, and can hide a weak instability. A mode can be low because its atoms are heavy, so these shares needn't show which atom is held most loosely.", "At 600 K its phonons are strongly damped. Heat then also shifts their frequencies, which is left out, and can change the value by a third or more.", "In its harmonic spectrum, by frozen waves, a mode at Γ or on the zone's boundary is too soft, beside the calculation's noise, to be sure of its frequency or that it's real.", "The remaining notes are on the crystal's structure and ground state.", "The crystal's relaxation moved far from the starting structure."]}, "run_times": {"this_property": ["Drawing of randomly displaced supercells: 2 s on 4 vCPUs (AMD EPYC).", "r²SCAN+rVV10 single point, 90 runs: from 13 s (48 atoms, 12 k-points) to 63 s (80 atoms, 12 k-points) on 16 vCPUs (AMD EPYC), summing to 35 min.", "r²SCAN DFPT permittivity and Born charges with their ground state (16 atoms, 60 k-points, 240-point k-mesh for the density and further k-points of its own for the field's response): 2.4 min on 16 vCPUs (AMD EPYC).", "phono3py and FourPhonon, phonon Boltzmann transport with three-phonon scattering and randomly sampled four-phonon processes, after a fit of force constants to given forces (16 atoms, 455 three-phonon q-points): 2.6 min on 16 vCPUs (AMD EPYC).", "Together these used 11 vCPU-hours."]}}